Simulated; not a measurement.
{"film": "amorphous InGaZnO₄ of low density (5.24 g/cm³)", "defect": "an added H₂ molecule", "series": "H₂ molecules in amorphous InGaZnO₄ of low density (5.24 g/cm³), from site to site", "method": "Plane-wave PAW DFT in our DFT code, at the one k-point (¼, ¼, ¼) and at the film's own fixed lattice. r²SCAN found the structures, with the middle of a smooth cutoff at 330 eV in the searches and then at 540 eV. HSE06, DD-PBE0 and HISS are single points at those structures, at 510 eV. DD-PBE0 has 1/ε∞ = 0.307 of exact exchange, by the film's calculated ε∞, and HISS is a double range-separated hybrid. An even number of electrons was relaxed without spin, and then tested for a lower magnetic state in r²SCAN, but in the hybrids only at saddles with a narrow gap. \"HSE06, relaxed\" is no single point, but has each structure converged again in HSE06. At each charge DFT relaxed starting structures about the site, and for a full shell that stayed there a learned potential proposed more. The lowest form at the site was taken, which needn't be the lowest in the cell. Where hops were searched, it then settled, step by step, into any lower minimum that it reaches with its electrons kept, either over less than 0.2 eV or, if that minimum is no hop away, by a way no higher than its lowest hop. Values are for the settled form unless they say otherwise. Only intact H₂ was searched, and a split pair may lie lower. Its turning is treated as a harmonic vibration, which is crude in a wide void. A formation energy has the Fermi level at the conduction edge, counts O from ½O₂ and H from ½H₂ at rest, and has Kumagai and Oba's correction for a charge's images. A level (q/q′) is the Fermi level at which those charges tie. Levels are counted from the same method's conduction edge in the perfect cell, with its atoms at rest, so a negative one is in the gap and a positive one in the band. That edge is at Γ, from a 2×2×2 mesh. Electrons that spread over more than a quarter of the atoms are the band's, and give no value. Atoms' shares and charges, lengths and harmonic wavenumbers are r²SCAN's. A free energy adds the ideal gas and three modes for each atom that comes or goes, and no other change in the film's vibrations or edges. To see whether the glass itself had relaxed, each full shell's form was undone, with any missing O put back in the best of up to 25 holes. A form one hop away wasn't, and may include such a gain. It's the end of one of the lowest few hops, and others may end lower. In, Ga and Zn count as bonded to O within 2.65, 2.35 and 2.5 Å, and to H within 2.45, 2.2 and 2.25. A bond to O is broken or made if it passes that by 0.15 Å on both sides. Coordinates are in Å from the O, the vacant site, the H or the middle of two H.", "film's_making": "The film is modelled by 8 cubic, periodic and stoichiometric cells of 168 atoms, with no surface and no hydrogen of their own. A learned potential cooled each from a melt, at 10 K/ps from 1,900 to 700 K, in a swollen box that it then released, which left it less dense, with wider voids. r²SCAN relaxed the cells to zero pressure, though a cube keeps a shear stress of about 1 GPa, and aged them: it put a vacancy (neutral, and +2) or a proton at each O, or a hydride beside each metal atom, relaxed, undid that and relaxed again, and kept any form that was over 0.04 eV lower with no O–O or metal–metal bond. A wider search can still find lower ones. A sputtered or ALD film isn't made so, and its structure may differ.", "known_errors": "At 34 sites r²SCAN's search was repeated with twice the effort and another seed. Of their 60 forms, 49 kept their energy within 0.05 eV. Seven came out lower, by up to 0.4 eV (about 30% of r²SCAN's gap), and four higher, by up to 0.75. Forms in five compositions were relaxed again in cells eight times as large, in r²SCAN at the lower cutoff and with no new search. Some bare vacancies then gave their electrons to the band, and fell by 0.4 to 1.5 eV (30% of r²SCAN's gap or more), so the small cell can hold forms that a film wouldn't. They were all three neutral ones whose filled level lay within 0.3 eV of the conduction edge, three of 13 from there to 0.7, and seven of nine at +1 within 0.6, but none of 13 deeper forms. With electrons kept at the defect, 39 levels moved by 0.05 eV (root mean square; 4% of that gap), and 81 formation energies by 0.06, but 20 others, in which more than five atoms move over 0.5 Å, by 0.18 (15%). At the same structures, 16 r²SCAN levels differed in VASP by 0.04 eV, and 40 formation energies by 0.07 (root mean squares; 3 and 5% of the gap). From each method's conduction edge, 29 levels lay on average 0.57 eV higher in r²SCAN than in the RPA with G₀W₀'s edge, and 0.40 higher in HSE06 (19 and 14% of G₀W₀'s gap). DD-PBE0's and HISS's differed from the RPA's by 2 and 5% of it (root mean squares), though their gaps are 17% wider.", "lab_check": "We found no measured energy of H₂ in such a film, so that is unchecked. In crystalline ZnO, r²SCAN's harmonic H–H stretch was 1.4% under the one that measured lines imply.", "cell": {"atoms": "In24 Ga24 Zn24 O96", "side_Å": 13.5, "film's_density_g/cm³": 5.24}, "site": "cell 4, site 130, an O that was chosen beside its cell's widest void", "cell's_gap_eV": {"r²SCAN": 1.56, "HSE06": 2.66, "DD-PBE0": 3.91, "HISS": 3.53, "HSE06, relaxed": 2.73}, "charges": [{"charge": "0", "starting_structures": "33", "hydrogen_is": "H₂", "hydrogen": [{"nearest_O_Å": 2.83, "other_H_Å": 0.751, "Bader_charge_e": 0.02}, {"nearest_O_Å": 3.039, "other_H_Å": 0.751, "Bader_charge_e": -0.01}], "from_the_chosen_site_Å": 3.36, "film's_change": {"furthest_move": "Zn by 0.06 Å"}, "atoms_within_3.5_Å_xyz": "H 0.06 0.05 0.37; H -0.06 -0.05 -0.37; Zn -1.04 -2.06 0.53; O -0.76 -1.75 2.39; O -2.63 -1.68 -0.42; O 1.91 -0.40 2.71; O 0.21 -3.34 -0.10; O 0.65 2.60 2.05; Zn 2.08 1.46 2.36; Ga -3.35 -0.10 -0.94", "H's_wavenumbers_cm⁻¹": [4276, 535, 278, 250, 147, 110], "formation_energy_eV": {"r²SCAN": -0.13, "HSE06": -0.06, "DD-PBE0": -0.06, "HISS": -0.08, "HSE06, relaxed": -0.06}, "a_lower_form_one_hop_away": {"hop": "from H₂ to one H on metal and a hydroxyl", "barrier_in_r²SCAN_eV": 0.31, "formation_energy_eV": {"r²SCAN": -0.45, "HSE06": -0.49, "DD-PBE0": -0.53, "HISS": -0.56, "HSE06, relaxed": -0.49}}, "to_add_for_a_free_energy_eV": {"for its H, against 0.05 bar of H₂": {"100 °C": 0.49, "250 °C": 0.66, "400 °C": 0.83}}}], "note_on_the_runs": "A run of rough relaxations has up to four, with the time of all and the steps of the longest.", "run_times": ["rough r²SCAN relaxations of a search, in our DFT code, 10 runs (168 to 170 atoms): 72 to 785 s each on 8 vCPUs (AMD EPYC).", "relaxations with a learned potential, and not DFT (170 atoms): 3 s on one shared H100.", "r²SCAN relaxation and single point, in our DFT code (170 atoms): 314 s on 8 vCPUs (AMD EPYC).", "single points in HSE06, DD-PBE0, HISS, with the search for lower states, in our DFT code (170 atoms): 42 s on one H200.", "HSE06 relaxation and single point, in our DFT code (170 atoms): 22 s on one H200.", "r²SCAN force constants by finite differences, in our DFT code (170 atoms): 514 s on 8 vCPUs (AMD EPYC).", "the molecule H₂ in each method, in our DFT code (2 atoms): 47 s on one H200.", "rough r²SCAN relaxations of a search, in our DFT code (168 atoms): 11 s on one H200.", "r²SCAN relaxation and single point, in our DFT code (168 atoms): 18 s on one H200.", "single points in HSE06, DD-PBE0, HISS, with the search for lower states, in our DFT code (168 atoms): 43 s on one H100.", "HSE06 relaxation and single point, in our DFT code (168 atoms): 23 s on one H100.", "single points in r²SCAN, HSE06, DD-PBE0, HISS, with the search for lower states, in our DFT code (168 atoms): 125 s on one H200.", "single points in HSE06, with the search for lower states, in our DFT code (168 atoms): 43 s on one H100."]}